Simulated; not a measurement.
{"formula": "SrAu4Sn12", "space_group": "Im-3", "property": "orbital make-up of the electronic states", "method": {"name": "r²SCAN, with Löwdin's projections of the states", "program": "our DFT code", "known_error": "In our tests on 61 crystals, our DFT code and VASP agreed within 0.05 eV on a centre and 1 point on a share nine times in ten, but another choice of orbitals often changes a share by 10 to 60% of itself, and typically moves a centre by 0.1 eV, or by 0.3 for an early metal's d and 0.7 for a metal's p."}, "notes": ["Our DFT code projects the states on free atoms' orbitals, made orthogonal by Löwdin's method, and our own script averages over energy, so counts and shares are approximate.", "A shell's centre is the mean energy of the middle 80% of its filled states, over all its element's atoms, and its marks are the means around their 10% and 90% points. Its count includes its share of the bonds, so a formally empty shell has one too.", "Energies are from the Fermi level, and states are counted down to −12 eV, or −17 for Sn 5s and Sn 5p. A shell may have gaps between its marks, so its centre is a mean and needn't be a level. Weight in a distant band can pull a mark far out, and the centre too.", "Densities of states are of both spins, and are converged to about 5%, except beside narrow peaks and in dips. Those at the Fermi level are averaged over about 0.1 eV, so beside a steep edge they take in its tail.", "The rest of the states lies in shells that aren't named, such as most elements' outer s, or in no orbital, as between the atoms. Most metals' empty p shells aren't projected on, so their neighbours' counts and shares take in part of that weight.", "The empty d shell of Sr is projected on for the shares, and not for the counts.", "The d shell of Sr is wide enough to take in part of the neighbours' states, so its weight at the Fermi level can be too high.", "These states are calculated without spin–orbit coupling, which would split Au 5d and Sn 5p.", "The remaining notes are on the crystal's structure and ground state.", "r²SCAN puts grey tin, the reference for Sn, about 0.1 eV per atom too far below white tin, the metal (against the real difference in Mehl et al., arXiv:2010.07168). So a metal's formation energy can be about 0.1 eV too high for each Sn atom, as our fit to measured intermetallics also finds, with a wide scatter. That changes its energy above the hull only where elemental Sn is a competing phase."], "values": {"filled_shells": {"Au 5d": {"electrons_per_atom": 9.5, "centre_eV": -5.37, "lower_mark_eV": -6.6, "upper_mark_eV": -4.3}, "Sn 5s": {"electrons_per_atom": 1.6, "centre_eV": -7.09, "lower_mark_eV": -9.8, "upper_mark_eV": -2.5}, "Sn 5p": {"electrons_per_atom": 2.7, "centre_eV": -2.87, "lower_mark_eV": -7.4, "upper_mark_eV": -0.5}}, "states_at_the_fermi_level_per_eV_per_atom": 0.35, "mean_states_per_eV_per_atom_in_ranges_from_the_fermi_level": {"−1.5 to 0 eV": 0.51, "−0.3 to 0 eV": 0.46, "0 to 0.3 eV": 0.3, "0 to 1.5 eV": 0.34}, "shares_at_the_fermi_level_percent": {"Sn 5p": 82, "Sn 5s": 6, "Sr 4d": 3, "Au 5d": 2, "the rest": 7}, "states_at_the_fermi_level_per_eV_per_atom_of_its_element": {"Sr 4d": 0.17, "Au 5d": 0.031, "Sn 5s": 0.032, "Sn 5p": 0.41}}, "structure": {"cell": {"a": 9.643}, "sites": [["Sr", "2a", 0, 0, 0], ["Au", "8c", 0.25, 0.25, 0.25], ["Sn", "24g", 0, 0.1546, 0.3499]], "relaxed_in": "r²SCAN", "starting_structure": "a calculated one from the Alexandria database"}, "ground_state": {"method": "r²SCAN", "program": "our DFT code", "energy_above_hull_meV_per_atom": 15, "magnetic_order": "none"}, "notes_on_the_results": {"notes": ["Within 1.5 eV of the Fermi level the density of states, per eV and atom and averaged over about 0.1 eV, is highest (0.59) at −1.25 eV. Within 1.5 eV of the Fermi level it is lowest (0.18) at +0.45 eV."]}, "run_times": {"this_property": ["Our DFT code, r²SCAN single point with density of states, 2 runs (17 atoms, 5×5×5 k-mesh, 10×10×10 k-mesh for the density of states): 22 to 24 s each on 16 vCPUs (AMD EPYC).", "Of these, the runs added for the analysis of the shells (methods run: r²SCAN) used 5.9 vCPU-minutes.", "Of these, the runs added for the analysis of the Fermi level (methods run: r²SCAN) used 6.4 vCPU-minutes.", "A calculation may also rest on runs that weren't added for it."]}}